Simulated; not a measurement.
{"formula": "Sc2Sn5", "space_group": "Pmmn", "property": "electric field gradients and quadrupole couplings", "method": {"name": "r²SCAN", "program": "dft", "known_error": "In our tests on 74 crystals, 83 quadrupole couplings of various elements lay typically 10% from the measured ones, and within 25% four times in five, though small ones can be far off."}, "notes": ["The gradients are for atoms at rest. Vzz is the tensor's principal value of largest size. A coupling is the size of eQVzz/h, for the isotope's tabulated quadrupole moment Q (Stone, IAEA, INDC(NDS)-0833, 2021). A site's number counts its element's sites in the structure's order.", "Spin–orbit coupling is left out, which can move the gradients at and beside Sn. In our tests it moved some heavy elements' by next to nothing, and Bi's in Bi₂Se₃ by over half.", "The remaining notes are on the crystal's structure and ground state.", "r²SCAN puts grey tin, the reference for Sn, about 0.1 eV per atom too far below white tin, the metal (against the real difference in Mehl et al., arXiv:2010.07168). So a metal's formation energy can be about 0.1 eV too high for each Sn atom, as our fit to measured intermetallics also finds, with a wide scatter. That changes its energy above the hull only where elemental Sn is a competing phase."], "structure": {"origin_choice": 2, "cell": {"a": 4.273, "b": 4.274, "c": 18.534}, "sites": [["Sc", "2a", 0.25, 0.25, 0.1279], ["Sc", "2b", 0.25, 0.75, 0.2988], ["Sn", "2a", 0.25, 0.25, 0.4211], ["Sn", "2a", 0.25, 0.25, 0.5794], ["Sn", "2a", 0.25, 0.25, 0.8447], ["Sn", "2b", 0.25, 0.75, 0.7356], ["Sn", "2b", 0.25, 0.75, 0.9994]], "relaxed_in": "r²SCAN", "starting_structure": "a calculated one from the Open Quantum Materials Database"}, "values": {"sites": {"Sc1": {"Vzz_1e21_V_per_m2": -0.13, "asymmetry": 0.72, "Vzz_axis": "along c", "isotope": "45Sc", "quadrupole_coupling_size_MHz": 0.7, "highest_NQR_line_MHz": 0.142}, "Sc2": {"Vzz_1e21_V_per_m2": 0.21, "asymmetry": 0.06, "Vzz_axis": "along c", "isotope": "45Sc", "quadrupole_coupling_size_MHz": 1.14, "highest_NQR_line_MHz": 0.243}, "Sn1": {"Vzz_1e21_V_per_m2": 8.28, "asymmetry": 0.28}, "Sn2": {"Vzz_1e21_V_per_m2": 8.03, "asymmetry": 0.17}, "Sn3": {"Vzz_1e21_V_per_m2": 18.3, "asymmetry": 0.57}, "Sn4": {"Vzz_1e21_V_per_m2": 15.7, "asymmetry": 0.7}, "Sn5": {"Vzz_1e21_V_per_m2": -9.58, "asymmetry": 0.04}}}, "ground_state": {"method": "r²SCAN", "program": "dft", "energy_above_hull_meV_per_atom": 14, "magnetic_order": "none"}, "notes_on_the_results": {"notes": ["At Sc1, a coarser mesh of k-points changes the gradient by 25%.", "At Sc2, a coarser mesh of k-points changes the gradient by 6%.", "At Sn1, Sn2, Sn3, Sn4 and Sn5, a coarser mesh of k-points may change the gradient by up to a quarter, or by 0.04 × 10²¹ V/m² where it is small."]}, "run_times": {"this_property": ["r²SCAN single point with electric field gradients, 2 runs (14 atoms): 22 s (624 k-points) and 23 s (256 k-points) on 16 vCPUs (AMD EPYC)."]}}